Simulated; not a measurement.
{"formula": "C14H16MnN2O6", "space_group": "P2_1/c", "property": "magnetic ground state among collinear orders", "method": {"name": "r²SCAN+rVV10", "program": "dft", "known_error": "On insulators without a U in our tests, it told rightly whether a magnet has a net moment or is an antiferromagnet in 124 of 135, missed measured ordered moments by 0.4 μB on average, and gave an order to 9 of 22 that really have none. Its competing phases and elements may have used any of our builds. Put on one zero, their energies agreed within 0.13 meV per atom in nine of ten, but about one magnetic run in fifty ended in another state."}, "notes": ["The moments are spins alone, and a site's is that within a sphere whose radius is about 0.4 of its atom's shortest bond.", "Without a U, the gap in r²SCAN+rVV10 of a compound with moments on an open d shell can be several times too narrow."], "caution": "Some of these results are doubtful; see the notes after them.", "values": {"magnetic_order": "ferromagnetic", "kind_of_order_is_decided_in_this_method": false, "net_moment_μB_per_formula_unit": 5.0, "magnetisation_T": 0.16, "site_moments_μB": {"Mn": 4.2}, "list_of_orders": [{"order": "spins opposed in all of the Mn–Mn pairs at 6.99 Å and none at 8.69 Å", "energy_meV_per_magnetic_atom": -0.1}, {"order": "spins opposed in all of the Mn–Mn pairs at 6.99 Å and all at 8.69 Å", "energy_meV_per_magnetic_atom": -0.1}, {"order": "spins opposed in half of the Mn–Mn pairs at 6.99 Å and half at 8.69 Å", "energy_meV_per_magnetic_atom": -0.1}, {"order": "spins opposed in none of the Mn–Mn pairs at 6.99 Å and all at 8.69 Å", "energy_meV_per_magnetic_atom": 0.0}, {"order": "parallel spins", "energy_meV_per_magnetic_atom": 0}]}, "structure": {"cell": {"a": 9.193, "b": 8.49, "c": 11.114, "beta": 124.5}, "sites": [["N", "4e", 0.2694, 0.0688, 0.0575], ["H", "4e", 0.0209, 0.1588, 0.2055], ["H", "4e", 0.0903, -0.0085, 0.2908], ["H", "4e", 0.1751, 0.0469, 0.6357], ["H", "4e", 0.1668, 0.1742, 0.8582], ["H", "4e", 0.2714, 0.7039, 0.3365], ["H", "4e", 0.3025, 0.0409, 0.563], ["H", "4e", 0.394, 0.5319, 0.7613], ["H", "4e", 0.4567, 0.2295, 0.4194], ["Mn", "2a", 0, 0, 0], ["C", "4e", 0.1428, 0.664, 0.0215], ["C", "4e", 0.2599, 0.5289, 0.1201], ["C", "4e", 0.287, 0.151, 0.964], ["C", "4e", 0.4, 0.666, 0.3657], ["C", "4e", 0.4161, 0.5791, 0.267], ["C", "4e", 0.4149, 0.0349, 0.1891], ["C", "4e", 0.4496, 0.2034, -0.0011], ["O", "4e", 0.0909, 0.0642, 0.2217], ["O", "4e", 0.093, 0.6622, 0.8897], ["O", "4e", 0.0995, 0.733, 0.5769]], "relaxed_in": "r²SCAN+rVV10", "starting_structure": "a measured one from the Crystallography Open Database"}, "ground_state": {"method": "r²SCAN+rVV10", "program": "dft", "energy_above_hull_meV_per_atom": 150}, "notes_on_the_results": {"notes": ["By their coarse meshes of k-points, the list's energies can be several meV off.", "The lowest orders that were compared lie within 1 meV per magnetic atom of each other, so in this method the crystal would order only below about 10 K, if at all, unless other pairs of spins couple more strongly.", "The magnetic order is undecided, since the lowest states are too close to rank with confidence. One of them has opposed spins and no net moment, and the values are for another.", "No state is clearly lower than this one, of those found from five collinear starts. The list's distances and energies, per Mn, are from rougher runs with fewer k-points, on the structure relaxed from parallel spins. With the two compared states relaxed and with the full k-points, the lowest of them lies 0.1 meV per Mn below this state, which is too little to count. In the rougher runs, an opposed order at −0.1 meV per Mn has a gap in r²SCAN+rVV10 that is 0.09 eV wider than parallel spins'."]}}